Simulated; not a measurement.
{"formula": "BaS2O7", "space_group": "P-1", "property": "spin–orbit splittings at the band edges", "method": {"name": "r²SCAN with spin–orbit coupling", "program": "dft", "known_error": "In our tests on 11 semiconductors with no atom heavier than tellurium, r²SCAN's split-off energies were typically 5% under the measured ones (in Carrier and Wei, arXiv:cond-mat/0403409), while its gaps are usually too narrow, and its spin splittings have had only one test against measurement (Sakano et al., arXiv:1205.3005)."}, "notes": ["The bands, and so the gap, were made self-consistent with spin–orbit coupling, with no atom moved.", "The crystal has an inversion, which with time reversal keeps every level twofold, so no band's spins are split.", "The remaining notes are on the crystal's structure and ground state.", "The gap in r²SCAN is typically 20 to 30% too narrow, by our tests."], "caution": "The crystal's structure or ground state is in some doubt; see the notes after the results.", "values": {"r²SCAN_gap_without_the_coupling_eV": 5.95, "r²SCAN_gap_with_the_coupling_eV": 5.95, "valence_top_at": "Γ", "conduction_bottom_at": "Γ", "valence_spin_splitting_meV": 0, "valence_spin_splitting_coefficient_α_eV_Å": 0, "conduction_spin_splitting_meV": 0, "conduction_spin_splitting_coefficient_α_eV_Å": 0}, "structure": {"cell": {"a": 5.203, "b": 8.054, "c": 10.243, "alpha": 99.61, "beta": 103.27, "gamma": 109.13}, "sites": [["Ba", "1a", 0, 0, 0], ["Ba", "1h", 0.5, 0.5, 0.5], ["S", "2i", -0.0052, 0.6928, 0.2774], ["S", "2i", 0.1706, 0.6927, 0.78], ["O", "2i", 0.0023, 0.8016, 0.1785], ["O", "2i", 0.1915, 0.2948, 0.6405], ["O", "2i", -0.1071, 0.7045, 0.774], ["O", "2i", 0.1731, 0.5176, 0.8347], ["O", "2i", 0.268, 0.6965, 0.3518], ["O", "2i", 0.2124, 0.6653, 0.6444], ["O", "2i", 0.3996, 0.8409, 0.8898]], "relaxed_in": "r²SCAN", "starting_structure": "a guess, made by putting other elements into another crystal's structure, and relaxing or resizing it with learned potentials"}, "ground_state": {"method": "r²SCAN", "program": "dft", "energy_above_hull_meV_per_atom": 14, "magnetic_order": "none"}, "notes_on_the_results": {"notes": ["Without the coupling, neither edge is a threefold level that lies clear of the other bands, so no split-off energy is given.", "The remaining notes are on the crystal's structure and ground state.", "The crystal's relaxation moved far from the starting structure."]}, "run_times": {"this_property": ["r²SCAN+SOC single point with band energies (20 atoms, 30 k-points, with a search for the band edges): 11 min on 16 vCPUs (AMD EPYC)."]}}